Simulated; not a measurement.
{"formula": "NbAt2Cl2", "space_group": "Immm", "property": "relaxed structure and formation energy", "method": {"name": "r²SCAN+rVV10", "program": "our DFT code", "known_error": "On crystals of molecules or chains in our tests, it missed measured formation enthalpies by 0.07 eV per atom and volumes by 3% on average."}, "notes": ["The values with spin–orbit coupling rest on a further run, with no atom moved. All the others leave it out. In our tests on six compounds, our DFT code and VASP differed by 0.01 eV per atom on average in the coupling's effect on the formation energy.", "The hull is built from a list of measured and predicted phases of these elements, in the same method. Most of those were relaxed by a learned potential and then loosely by DFT, which in a few left the potential's cell as it was.", "A label such as At1 counts that element's sites, in the structure's order.", "The formation energy is relative to bcc Nb, solid At₂ (a calculated form, as the solid has never been made) and Cl₂ molecules.", "Our list of phases has no other structure of this formula, so none was compared.", "Nearly all the compounds of At from which the hull is built are copies of like elements' compounds, so a missing competing phase is likelier than usual.", "Spin–orbit coupling, left out unless a result names it, is strong in At. In our r²SCAN tests it raised four astatides' formation energies by 0.2 eV per At atom, lowered KAtF₄'s by as much, and narrowed the astatides' gaps by up to 0.9 eV.", "Astatine has no stable isotope, so this crystal is radioactive.", "Its two gaps alone don't show whether spin–orbit coupling has inverted the bands.", "With spin–orbit coupling a gap in r²SCAN+rVV10 is usually too narrow, unless the bands are inverted, so it needn't be nearer the real one than the gap without."], "caution": "Some of these results are doubtful; see the notes after them.", "structure": {"cell": {"a": 7.731, "b": 8.226, "c": 9.825}, "sites": [["Nb", "4e", 0.2059, 0, 0], ["At", "4i", 0, 0, 0.2395], ["At", "4j", 0.5, 0, 0.201], ["Cl", "8n", 0.2276, 0.2832, 0]], "relaxed_in": "r²SCAN+rVV10", "before_relaxation": {"source": "a guess, made by putting other elements into another crystal's structure, with its cell estimated from like compounds, by learned potentials and a fit to DFT's volumes", "space_group": "Immm", "cell": {"a": 7.748, "b": 8.568, "c": 10.249}, "sites": [["Nb", "4e", 0.2145, 0, 0], ["At", "4i", 0, 0, 0.2331], ["At", "4j", 0.5, 0, 0.1947], ["Cl", "8n", 0.2247, 0.2718, 0]]}}, "values": {"formation_energy_eV_per_atom": -0.995, "energy_above_hull_meV_per_atom": 0, "band_gap_eV": 1.08, "gap_is_direct": true, "least_direct_gap_eV": 1.08, "density_g_per_cm3": 6.21, "volume_Å3_per_atom": 31.24, "magnetic_order": "none", "formation_energy_with_spin_orbit_eV_per_atom": -0.941, "band_gap_with_spin_orbit_eV": 0.66, "least_direct_gap_with_spin_orbit_eV": 0.66, "dimensions_of_bonding": 1, "is_polar": false, "nearest_neighbours_Å": {"Nb–Cl": 2.34, "Nb–At": 2.84}, "neighbours": {"Nb": "2 Cl at 2.34 Å (172° apart), 4 At (2 at 2.84 and 2 at 3.01 Å) and 1 Nb at 3.18 Å [NbCl₂At₄ octahedron, angles 82 to 112°]", "At1": "2 Nb at 2.84 Å (68° apart)", "At2": "2 Nb at 3.01 Å (98° apart)", "Cl": "1 Nb at 2.34 Å"}, "lowest_mixture_of_other_formulas": [{"formula": "Nb3Cl8", "space_group": "P-3m1", "share_of_atoms": 0.55, "formation_energy_eV_per_atom": -1.655, "structure_is_from": "the Materials Project"}, {"formula": "NbAt5", "space_group": "C2/m", "share_of_atoms": 0.3, "formation_energy_eV_per_atom": -0.284, "structure_is_by_analogy": true}, {"formula": "At", "share_of_atoms": 0.15}], "energy_above_that_mixture_meV_per_atom": 0}, "notes_on_the_results": {"notes": ["DFT reaches this structure both by itself and after a learned potential has taken the relaxation's first steps. No distortion of lower symmetry was looked for, except any that an order of spins or orbitals brings, so the crystal may be unstable against one.", "The strongest bonds, judged by their lengths, form chains, and the shortest contact between those is Cl–Cl at 3.57 Å.", "The relaxed crystal is itself among the listed phases, one built by analogy with a form of TaI₂Cl₂.", "No lower state came from starting with parallel or opposed spins.", "The band gap is direct, at Γ.", "At its size, the gap in r²SCAN+rVV10 is typically 20 to 40% too narrow, by our tests, and can be under half the real one."]}, "run_times": {"relaxation_and_ground_state": ["The learned potential PET-MAD, first guess at the structure, which DFT may not use (10 atoms): 14 s on 4 vCPUs (AMD EPYC).", "Our DFT code, r²SCAN+rVV10 single point, 5 runs (10 atoms, 3×3×3 k-mesh): from 13 s (light settings) to 69 s (spin-polarised, light settings) on 4 vCPUs (Intel Xeon), summing to 3.6 min.", "Our DFT code, r²SCAN+rVV10 relaxation, unconverged (10 atoms, 3×3×3 k-mesh, 30 steps): 9.7 min on 4 vCPUs (Intel Xeon).", "Our DFT code, r²SCAN+rVV10 relaxation, 3 runs (10 atoms, 3×3×3 k-mesh): from 2.5 min (9 steps) to 3.2 min (11 steps) on 4 vCPUs (Intel Xeon), summing to 8.4 min.", "Our DFT code, r²SCAN+rVV10 relaxation (10 atoms, 5×5×5 k-mesh, 4 steps): 54 s on 16 vCPUs (Intel Xeon).", "Our DFT code, r²SCAN+rVV10 single point with band energies (10 atoms, 3×3×3 k-mesh, bands at 54 k-points): 50 s on 16 vCPUs (Intel Xeon).", "Our DFT code, r²SCAN+rVV10 single point with band energies (10 atoms, 3×3×3 k-mesh, bands at 4 k-points): 24 s on 4 vCPUs (Intel Xeon).", "Our DFT code, r²SCAN+rVV10+SOC single point with band energies, 2 runs (10 atoms, 3×3×3 k-mesh): 43 s (bands at 11 k-points) and 6.0 min (with a search for the band edges over many further k-points) on 16 vCPUs (Intel Xeon).", "Together these used 3.7 vCPU-hours."]}}